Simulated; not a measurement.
{"formula": "Ca2Au7Ge2", "space_group": "C2/m", "property": "relaxed structure and formation energy", "method": {"name": "r²SCAN", "program": "dft", "known_error": "On alloys and other crystals with few anions or none in our tests, it missed measured formation enthalpies by 0.05 eV per atom and volumes by 1.5% on average. Its competing phases and elements may have used any of our builds. Put on one zero, their energies agreed within 0.13 meV per atom in nine of ten, but about one magnetic run in fifty ended in another state."}, "notes": ["A learned potential took the relaxation's first steps, and DFT finished it. No distortion of lower symmetry was looked for, except any that an order of spins or orbitals brings, so the crystal may be unstable against one.", "The values with spin–orbit coupling rest on a further run, with no atom moved. All the others leave it out.", "The hull is built from a list of measured and predicted phases of these elements, in the same method. Most of those were relaxed by a learned potential and then loosely by DFT, which in a few left the potential's cell as it was.", "In our tests the cohesive energies of 22 transition metals missed by 0.4 eV per atom on average, and a compound carries its elements' errors in proportion.", "The states at the Fermi level are averaged over about 0.1 eV.", "A label such as Au1 counts that element's sites, in the structure's order.", "The formation energy is relative to fcc Ca, fcc Au and diamond Ge.", "Our list of phases has no other structure of this formula, so none was compared."], "structure": {"cell": {"a": 10.455, "b": 9.16, "c": 5.38, "beta": 117.83}, "sites": [["Ca", "4g", 0, 0.237, 0], ["Au", "2c", 0, 0, 0.5], ["Au", "4i", 0.2992, 0, -0.0101], ["Au", "8j", 0.1581, 0.2659, 0.6453], ["Ge", "4i", 0.2481, 0, 0.4746]], "relaxed_in": "r²SCAN", "before_relaxation": {"source": "a calculated one from the Alexandria database", "space_group": "C2/m", "cell": {"a": 10.446, "b": 9.355, "c": 5.413, "beta": 117.26}, "sites": [["Ca", "4g", 0, 0.2345, 0], ["Au", "2c", 0, 0, 0.5], ["Au", "4i", 0.301, 0, 0.0008], ["Au", "8j", 0.1609, 0.262, 0.6505], ["Ge", "4i", 0.2564, 0, 0.4867]]}}, "values": {"formation_energy_eV_per_atom": -0.383, "energy_above_hull_meV_per_atom": 93, "cohesive_energy_eV_per_atom": 3.65, "band_gap_eV": 0.0, "states_at_fermi_level_per_eV_per_atom": 0.36, "unenhanced_sommerfeld_coefficient_mJ_per_K2_per_mol_of_atoms": 0.84, "density_g_per_cm3": 11.69, "volume_Å3_per_atom": 20.71, "magnetic_order": "none", "formation_energy_with_spin_orbit_eV_per_atom": -0.386, "band_gap_with_spin_orbit_eV": 0.0, "states_at_fermi_level_with_spin_orbit_per_eV_per_atom": 0.36, "dimensions_of_bonding": 3, "is_polar": false, "nearest_neighbours_Å": {"Au–Ge": 2.56, "Ca–Au": 3.06}, "neighbours": {"Ca": "10 Au at 3.06 to 3.46 Å and 2 Ge at 3.43 Å [2 more Ge at 3.71 Å]", "Au1": "2 Ge at 2.66 Å, 6 Au (4 at 2.84 and 2 at 3.01 Å) and 4 Ca at 3.46 Å", "Au2": "2 Ge at 2.57 and 2.90 Å, 5 Au (2 at 2.80, 2 at 3.00 and 1 at 3.01 Å) and 2 Ca at 3.18 Å", "Au3": "2 Ge at 2.56 and 2.91 Å, 5 Au at 2.80 to 3.00 Å and 3 Ca (1 at 3.06, 1 at 3.08 and 1 at 3.17 Å)", "Ge": "7 Au at 2.56 to 2.91 Å and 2 Ca at 3.43 Å [2 more Ca at 3.71 Å]"}, "lowest_mixture_of_other_formulas": [{"formula": "Ca3Au9Ge2", "space_group": "Pnnm", "share_of_atoms": 0.707, "formation_energy_eV_per_atom": -0.557, "structure_is_from": "the Materials Project"}, {"formula": "CaAu6", "space_group": "C2/c", "share_of_atoms": 0.212, "formation_energy_eV_per_atom": -0.388, "structure_is_from": "OQMD"}, {"formula": "Ge", "share_of_atoms": 0.081}], "energy_above_that_mixture_meV_per_atom": 93}, "notes_on_the_results": {"notes": ["No lower state came from starting with parallel spins."]}, "run_times": {"relaxation_and_ground_state": ["The learned potential PET-MAD, first guess at the structure, which DFT may not use (11 atoms): 12 s on 4 vCPUs (AMD EPYC).", "r²SCAN single point, 2 runs (11 atoms): 19 s (168 k-points, light settings) and 40 s (45 k-points, spin-polarised) on 4 vCPUs (Intel Xeon).", "r²SCAN single point, 3 runs (11 atoms): from 18 s (441 k-points) to 23 s (168 k-points, spin-polarised, light settings) on 16 vCPUs (Intel Xeon), summing to 59 s.", "r²SCAN relaxation, 2 runs (11 atoms): 30 s (160 k-points, 6 steps) and 45 s (441 k-points, 5 steps) on 16 vCPUs (Intel Xeon).", "r²SCAN single point with band energies (11 atoms, 245 k-points, bands at 287 k-points): 21 s on 16 vCPUs (AMD EPYC).", "r²SCAN single point with density of states (11 atoms, 90 k-points, 720-point k-mesh for the density of states): 27 s on 16 vCPUs (Intel Xeon).", "r²SCAN+SOC single point with density of states (11 atoms, 90 k-points, 720-point k-mesh for the density of states): 67 s on 16 vCPUs (Intel Xeon).", "Together these used 71 vCPU-minutes."]}}